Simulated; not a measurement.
{"formula": "La7NBr12", "space_group": "R-3", "property": "Bader charges", "method": {"name": "r²SCAN+rVV10, with Bader's analysis of the density", "program": "our DFT code", "known_error": "In our tests on over 100 crystals, our DFT code's and VASP's mean charges of an element differed by 0.01 e in the median, and by about 0.3 e at most, in perchlorates, where our DFT code's match a calculation with all the electrons."}, "notes": ["Sites are numbered by element in the order of the structure's list, and are given only where an element's atoms differ by 0.05 e or more.", "A Bader charge is not an oxidation state: in a salt it's usually smaller, and in an alloy it also counts how the atoms share the space.", "Our own script averages the atoms' charges, and gives any maximum of the density on a bond between two like atoms of a non-metal or metalloid to those atoms.", "Electrons between the atoms, as in an electride, count as an atom's unless the density has a maximum there.", "The remaining notes are on the crystal's structure and ground state.", "Without a U, r²SCAN+rVV10 can turn an insulating oxide or halide with moments into a metal.", "r²SCAN+rVV10 can give a metal moments that are too large, or that the real one lacks, and can choose the wrong order."], "caution": "The crystal's structure or ground state is in some doubt; see the notes after the results.", "structure": {"cell": {"a": 14.811, "c": 10.043}, "sites": [["La", "3a", 0, 0, 0], ["La", "18f", 0.0429, 0.1575, 0.3468], ["N", "3b", 0, 0, 0.5], ["Br", "18f", 0.0202, 0.5869, 0.1651], ["Br", "18f", 0.0529, 0.1944, 0.8434]], "relaxed_in": "r²SCAN+rVV10", "starting_structure": "a calculated one from the Alexandria database"}, "values": {"mean_charges_e": {"La": 1.55, "N": -2.03, "Br": -0.73}, "charges_of_unlike_sites_e": {"La1": 1.64, "La2": 1.53}, "mean_basin_volumes_Å3": {"La": 23.7, "N": 17.3, "Br": 37.5}}, "ground_state": {"method": "r²SCAN+rVV10", "program": "our DFT code", "energy_above_hull_meV_per_atom": 69, "magnetic_order": "ferromagnetic", "kind_of_order_is_decided_in_this_method": false}, "notes_on_the_results": {"notes": ["The remaining notes are on the crystal's structure and ground state.", "The magnetic order is undecided, since a rougher run with opposed spins, which are slight within the atomic spheres, ended near or below parallel spins and wasn't followed up."]}, "run_times": {"this_property": ["Our DFT code, r²SCAN+rVV10 single point with Bader charges (20 atoms, 162 k-points, spin-polarised): 11 min on 16 vCPUs (Intel Xeon)."]}}